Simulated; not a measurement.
{"formula": "GeAs4Se8", "space_group": "F-43m", "property": "refractive index and optical absorption", "method": {"name": "r²SCAN+rVV10 by independent particles, moved to HSE06's gap, without excitons, local fields, phonons or spin–orbit coupling", "program": "dft", "known_error": "In our tests on 54 crystals with direct gaps over 1.2 eV, it missed the refractive index measured below the gap by 3% on average, while Abbe numbers were about a quarter too high, and absorption near the edge was often only half the measured."}, "caution": "Some of these results are doubtful; see the notes after them.", "structure": {"cell": {"a": 10.975}, "sites": [["Ge", "4a", 0, 0, 0], ["As", "16e", 0.3858, 0.3858, 0.3858], ["Se", "16e", 0.1242, 0.1242, 0.1242], ["Se", "16e", 0.6191, 0.6191, 0.6191]], "relaxed_in": "r²SCAN+rVV10", "starting_structure": "a calculated one from the Open Quantum Materials Database"}, "values": {"refractive_index_at_long_wavelengths": 3.8, "electronic_permittivity": 14.4, "refractive_index_at_589_nm": 4.61, "abbe_number": null, "onset_of_direct_absorption_at_1_per_μm_eV": 1.5, "onset_above_band_gap_eV": 0.61, "onset_of_direct_absorption_at_10_per_μm_eV": 1.75, "direct_absorption_at_589_nm_per_μm": 29, "efficiency_of_an_ideal_solar_cell_0.5_μm_thick_by_direct_absorption_percent": 15.7}, "ground_state": {"method": "r²SCAN+rVV10", "program": "dft", "energy_above_hull_meV_per_atom": 47, "magnetic_order": "none"}, "notes_on_the_results": {"notes": ["Every transition is moved up by 0.35 eV, which makes the least direct gap 1.49 eV, as in HSE06. The band gap in HSE06 is 0.89 eV, and without phonons nothing is absorbed between the two.", "The transition across r²SCAN+rVV10's least direct gap, at L, is allowed: its Kane energy 2|p|²/m is 1.5 eV, as a mean over polarisations.", "Up to 8 eV, the mean ε₂, smoothed, has peaks of 12 at 2.1 eV, 27 at 3.2 eV and 31 at 3.7 eV.", "Light of 589 nm lies above the direct gap, so the index there is the real part of a complex one, which we haven't tested and which can change fast with the wavelength. The index doesn't rise from 656 nm to 486, where it is 4.95 and 4.57, so it has no Abbe number.", "Sunlight (AM1.5G) offers 52.1 mA/cm² above the band gap of 0.89 eV, of which a film 500 nm thick on a mirror, with no reflection at its front, absorbs 28.9. With only the radiative loss of a perfect absorber with that gap, a film's efficiency would be 15.7%. That counts only direct absorption. With so indirect a gap a real film also absorbs with a phonon's help, as silicon does, and could be far more efficient.", "The onsets share the error of HSE06's gap. In our tests on 27 semiconductors to which it gave under 1 eV, HSE06 missed the measured gap by 0.2 eV on average.", "The remaining notes are on the crystal's structure and ground state.", "At its size, the gap in r²SCAN+rVV10 is typically 20 to 40% too narrow, by our tests, and can be under half the real one."]}, "run_times": {"this_property": ["HSE06 single point (13 atoms, 4×4×4 k-mesh): 31 s on 16 vCPUs (AMD EPYC).", "r²SCAN+rVV10 single point with independent-particle optics, 2 runs (13 atoms, 5×5×5 k-mesh): 15 s (1 k-point for the optics, 20 empty bands) and 2.2 min (61 empty bands) on 4 vCPUs (AMD EPYC).", "Together these used 18 vCPU-minutes."]}}